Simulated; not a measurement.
{"formula": "Al(SeO3)2·2H2O", "space_group": "P2_1/c", "property": "relaxed structure and formation energy", "method": {"name": "r²SCAN+rVV10", "program": "dft", "known_error": "On layered crystals in our tests, it missed measured formation enthalpies by 0.08 eV per atom and volumes by 1.9% on average. Its competing phases and elements may have used any of our builds. Put on one zero, their energies agreed within 0.13 meV per atom in nine of ten, but about one magnetic run in fifty ended in another state."}, "notes": ["The hull is built from a list of measured and predicted phases of these elements, in the same method. Most of those were relaxed by a learned potential and then loosely by DFT, which in a few left the potential's cell as it was.", "The formation energy leaves out zero-point energy, which matters with so much hydrogen.", "A label such as H1 counts that element's sites, in the structure's order.", "The formation energy is relative to fcc Al, H₂ molecules, trigonal Se and O₂ molecules.", "Our list of phases has no other structure of this formula, so none was compared.", "Without a U, r²SCAN+rVV10 can turn an insulating oxide or halide with moments into a metal.", "r²SCAN+rVV10 can give a metal moments that are too large, or that the real one lacks, and can choose the wrong order."], "caution": "Some of these results are doubtful; see the notes after them.", "values": {"formation_energy_eV_per_atom": -1.278, "energy_above_hull_meV_per_atom": 64, "cohesive_energy_eV_per_atom": 4.03, "band_gap_eV": 0.0, "states_at_fermi_level_per_eV_per_atom": 0.07, "unenhanced_sommerfeld_coefficient_mJ_per_K2_per_mol_of_atoms": 0.16, "density_g_per_cm3": 3.26, "volume_Å3_per_atom": 10.76, "magnetic_order": "ferromagnetic", "kind_of_order_is_decided_in_this_method": false, "net_moment_μB_per_formula_unit": 1.0, "dimensions_of_bonding": 2, "is_polar": false, "nearest_neighbours_Å": {"H–O": 0.99, "Se–O": 1.68, "Al–O": 1.87}, "neighbours": {"Al": "6 O (2 at 1.87, 2 at 1.89 and 2 at 1.92 Å) [AlO₆ octahedron]", "H1 and H2": "1 O at 0.99 Å, facing 1 O at 1.69 to 1.71 Å (O–H···O 171 to 175°)", "Se": "3 O (1 at 1.68, 1 at 1.69 and 1 at 1.70 Å) [SeO₃ trigonal pyramid]", "O1 and O3": "1 Se at 1.69 to 1.70 Å and 1 Al at 1.87 to 1.89 Å (Se–O–Al 122 to 125°)", "O2": "2 H at 0.99 Å (108° apart) and 1 Al at 1.92 Å", "O4": "1 Se at 1.68 Å"}, "lowest_mixture_of_other_formulas": [{"formula": "AlH5Se2O8", "space_group": "P2_1/c", "share_of_atoms": 0.667, "formation_energy_eV_per_atom": -1.357, "structure_is_from": "the Materials Project"}, {"formula": "Al(SeO4)(OH)", "space_group": "C2/c", "share_of_atoms": 0.2, "formation_energy_eV_per_atom": -1.626, "structure_is_by_analogy": true}, {"formula": "(H3O)HSeO4", "space_group": "Pbca", "share_of_atoms": 0.083, "formation_energy_eV_per_atom": -0.89, "structure_is_from": "the Materials Project"}, {"formula": "SeO2", "space_group": "P4_2/mbc", "share_of_atoms": 0.05, "formation_energy_eV_per_atom": -0.753, "structure_is_from": "the Materials Project"}], "energy_above_that_mixture_meV_per_atom": 64}, "structure": {"cell": {"a": 7.186, "b": 6.216, "c": 9.036, "beta": 126.89}, "sites": [["Al", "2a", 0, 0, 0], ["H", "4e", 0.3156, 0.2273, 0.0442], ["H", "4e", 0.3201, 0.2406, 0.7216], ["Se", "4e", 0.2597, 0.6911, 0.8987], ["O", "4e", 0.0874, 0.5932, 0.3534], ["O", "4e", 0.2169, 0.2344, 0.0865], ["O", "4e", 0.2328, 0.6723, 0.7002], ["O", "4e", 0.4658, 0.2216, 0.9525]], "relaxed_in": "r²SCAN+rVV10", "before_relaxation": {"source": "a calculated one from the Materials Project", "space_group": "P2_1/c", "cell": {"a": 7.409, "b": 6.64, "c": 8.922, "beta": 125.97}, "sites": [["Al", "2a", 0, 0, 0], ["H", "4e", 0.3106, 0.2166, 0.0393], ["H", "4e", 0.3135, 0.2499, 0.7196], ["Se", "4e", 0.2612, 0.704, 0.9059], ["O", "4e", 0.0862, 0.5927, 0.3499], ["O", "4e", 0.2139, 0.2217, 0.0839], ["O", "4e", 0.2274, 0.6614, 0.7007], ["O", "4e", 0.4735, 0.2045, 0.9571]]}}, "notes_on_the_results": {"notes": ["DFT reaches this structure both by itself and after a learned potential has taken the relaxation's first steps. No distortion of lower symmetry was looked for, except any that an order of spins or orbitals brings, so the crystal may be unstable against one.", "The states at the Fermi level are averaged over about 0.1 eV. Its bands overlap so little that this average may be what gives it most of them, so they and the Sommerfeld coefficient are only rough.", "Through its 6 O, Al shares corners with 4 Se. Through its 3 O, Se shares corners with 2 Al.", "The strongest bonds, judged by their lengths, form layers, and the shortest contact between those is H–O at 1.69 Å. Between atoms other than H it is O–O at 2.67 Å.", "The magnetic order is undecided, since the lowest states are too close to rank with confidence.", "It has no gap, as the valence and conduction bands overlap, by at least 0.10 eV."]}, "run_times": {"relaxation_and_ground_state": ["The learned potential PET-MAD, first guess at the structure, which DFT may not use (30 atoms): 16 s on 4 vCPUs (AMD EPYC).", "r²SCAN+rVV10 single point, 19 runs: from 6 s (30 atoms, 60 k-points, light settings) to 52 s (30 atoms, 60 k-points, spin-polarised, light settings) on 16 vCPUs, summing to 6.3 min.", "r²SCAN+rVV10 relaxation, 5 runs (spin-polarised): from 13 s (30 atoms, 54 k-points, 2 steps) to 3.8 min (60 atoms, 144 k-points, 9 steps) on 16 vCPUs (Intel Xeon), summing to 6.5 min.", "r²SCAN+rVV10 single point with band energies, 5 runs (30 atoms, 288 k-points, spin-polarised): from 51 s (bands at 15 k-points) to 1.7 min (bands at 217 k-points) on 16 vCPUs (Intel Xeon), summing to 5.5 min.", "Together these used 4.9 vCPU-hours."]}}